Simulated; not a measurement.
{"material": "SrVO₃ on SiGe(001)", "family": "metallic compounds on silicon and germanium", "design": {"semiconductor": "SiGe", "face": "(001)", "contact": "SrVO3"}, "name": "SrVO₃ on SiGe(001)", "semiconductor": "SiGe", "semiconductor_face": "(001)", "contact": "SrVO3", "contact_structure": "relaxed from COD 1512117", "contact_space_group": "Pm-3m", "spin": "none, so any magnetic order is left out", "terminating_element": null, "segregated_element": null, "method": "Periodic cells of alternating semiconductor and contact, each with two interfaces and its own orientation of the contact, which takes the strain. The learned potential PET-MAD chose each cell's endings and arrangement. Our DFT code then relaxed all but the semiconductor's middle in r²SCAN (PAW, 480 eV). A barrier joins r²SCAN's Fermi level to the bulk's HSE06 band edges through the electrostatic potential in that middle, with spin–orbit coupling in the valence edge. It and the interface energy are means of the cell's two interfaces. The interface energy is against the bulk semiconductor and the strained contact, whose strain energy is the learned potential's, at the chemical potentials given, which are in the middle of any range that is left free, and against the pure element for any added atoms. That with no reservoir has each cell at the potentials that favour it least, of those that the two crystals allow. A relaxation has settled once its forces are under 0.12 eV/Å and the next step promises under 0.03 eV, or once they are under 0.35 eV/Å and two steps have gained under 0.03 eV.", "check_against_measurements": {"summary": "This method failed its comparison with measurements on such contacts. Against published barriers of 12 compound contacts on Si and Ge, half of them sputtered nitrides and most with one reading, it was 0.30 eV off (root mean square). The difference between two contacts was 0.36 eV off, which is worse than the 0.26 eV of predicting none, and had the right sign in only 7 of 18 pairs that differ by 0.2 eV or more. Three of the nitrides, including the worst miss, had an amorphous layer at the interface, which the calculation lacks, but it fails without them too. SiGe and interface energies are unchecked. So these values are this method's, and aren't known to be a real contact's.", "properties": {}}, "notes": ["every interface is clean and at 0 K; the search lets the outer 3 to 4 Å of each crystal mix, which for a reactive metal can take up most or all of the contact, as that may be only 11 Å thick", "the search is short and can miss the lowest arrangement, and the barriers have no image lowering or band bending", "the k-mesh is shifted to leave out the zone's centre, so states at a band's very edge aren't sampled; a negative barrier means that the Fermi level lies in the band, and its size is rough", "VASP supplied the band edges' small steps from the k-mesh to the true extrema, and the spin–orbit shift", "SiGe is an ordered crystal, which stands for the alloy with equal parts"], "caution": "Some of these results are doubtful; see the notes after them.", "electron_barrier_eV": 0.69, "hole_barrier_eV": 0.34, "hse06_band_gap_eV": 1.03, "interface_energy_J_per_m2": -1.28, "interface_energy_with_no_reservoir_J_per_m2": 2.62, "values_are": "means over the cells", "cells_without_a_result": 0, "barrier_standard_error_eV": 0.08, "barrier_standard_error_is": "from the 0.14 eV by which such a contact's cells usually scatter", "chemical_potentials_against_the_elements_eV": {"Si": 0.01, "Ge": 0.01, "Sr": -5.06, "V": -5.06, "O": -1.68}, "cells": [{"contact_face": "(111)", "contact_strains_percent": [2.4, -1.5], "area_angstrom2": 76.9, "formula": "Ge45O55Si49Sr16V14", "electron_barrier_eV": 0.79, "hole_barrier_eV": 0.24, "interface_energy_J_per_m2": -1.28, "k_mesh": [6, 2, 1], "largest_force_eV_per_angstrom": 0.087, "relaxation_settled": true, "thickest_mixed_layer_angstrom": 1.5, "contact_atoms": 85, "contact_atoms_over_3.6_angstrom_from_the_semiconductors": 53, "structure_from_the_learned_potential": {"lattice_angstrom": [[3.921, 3.921, 0.0], [-11.762, 7.841, 0.0], [0.964, -2.976, 39.734]], "species": ["Sr", "Sr", "Sr", "O", "O", "O", "O", "O", "O", "O", "O", "O", "V", "V", "V", "O", "O", "O", "Sr", "Sr", "O", "O", "O", "O", "Si", "O", "Si", "Si", "O", "Si", "O", "Ge", "Ge", "Ge", "Ge", "Ge", "Si", "Si", "Si", "Si", "Si", "Si", "Ge", "Ge", "Ge", "Ge", "Ge", "Si", "Si", "Si", "Si", "Si", "Ge", "Ge", "Ge", "Ge", "Ge", "Si", "Si", "Si", "Si", "Si", "Ge", "Ge", "Ge", "Ge", "Ge", "Si", "Si", "Si", "Si", "Si", "Ge", "Ge", "Ge", "Ge", "Ge", "Si", "Si", "Si", "Si", "Si", "Ge", "Ge", "Ge", "Ge", "Ge", "Si", "Si", "Si", "Si", "Si", "Ge", "Ge", "Ge", "Ge", "Ge", "Si", "Si", "Si", "Si", "Si", "Ge", "Ge", "Ge", "Ge", "Ge", "Si", "Si", "Si", "Si", "Si", "Ge", "Ge", "Si", "Ge", "Ge", "Ge", "Si", "Si", "O", "O", "Si", "O", "O", "O", "O", "O", "Sr", "O", "Sr", "O", "V", "V", "O", "O", "O", "O", "O", "O", "Sr", "O", "O", "O", "Sr", "Sr", "V", "V", "V", "O", "O", "O", "O", "O", "O", "O", "O", "O", "Sr", "Sr", "Sr", "V", "V", "V", "O", "O", "O", "O", "O", "O", "O", "O", "O", "Sr", "Sr", "Sr", "V", "V", "V"], "cartesian_positions_angstrom": [[-2.585, 2.419, -16.104], [-3.919, 7.723, -16.113], [-9.035, 8.854, -16.029], [-5.825, 5.715, -16.078], [-6.448, 8.262, -16.006], [-0.644, 4.328, -16.039], [-8.379, 6.368, -15.998], [-3.242, 5.095, -15.998], [-1.275, 7.021, -15.968], [-7.152, 10.908, -15.864], [1.938, 3.787, -15.843], [0.018, 1.711, -15.755], [-1.675, 5.455, -15.215], [-6.9, 6.791, -14.986], [3.466, 3.998, -14.947], [-7.169, 5.102, -13.901], [-8.984, 10.165, -13.807], [-5.033, 7.065, -13.838], [0.439, 3.225, -13.758], [-4.715, 4.598, -13.766], [-0.362, 5.809, -13.731], [-7.818, 7.858, -13.723], [-2.221, 4.229, -13.696], [-0.628, 0.913, -13.219], [-3.917, 7.864, -12.985], [-2.588, 6.76, -12.998], [-8.576, 8.923, -12.787], [-1.637, 5.418, -12.692], [-10.026, 8.26, -12.357], [0.181, 0.464, -11.835], [-4.2, 8.295, -11.474], [-0.566, 4.693, -10.78], [-7.872, 10.031, -10.699], [-7.86, 6.093, -10.688], [-3.969, 5.211, -10.492], [-0.039, 2.288, -10.259], [-3.772, 2.791, -9.934], [-5.882, 9.801, -9.241], [-5.965, 5.751, -9.155], [2.039, 2.063, -9.105], [-2.056, 5.732, -9.015], [-1.909, 2.077, -8.78], [-5.919, 7.796, -7.799], [-9.788, 7.84, -7.764], [-2.043, 7.805, -7.651], [2.022, 3.922, -7.59], [-1.9, 3.974, -7.4], [0.073, 0.01, -6.256], [-4.008, 7.826, -6.279], [-7.839, 7.835, -6.314], [0.087, 3.932, -6.168], [-3.979, 3.918, -6.229], [0.0, 1.96, -4.852], [-7.841, 5.881, -4.852], [-7.841, 9.802, -4.852], [0.0, 5.881, -4.852], [-3.921, 5.881, -4.852], [-5.881, 9.802, -3.465], [-1.96, 5.881, -3.465], [-5.881, 5.881, -3.465], [1.96, 1.96, -3.465], [-1.96, 1.96, -3.465], [-9.802, 7.841, -2.079], [-5.881, 3.921, -2.079], [-5.881, 7.841, -2.079], [1.96, 3.921, -2.079], [-1.96, 3.921, -2.079], [-3.921, 7.841, -0.693], [0.0, 3.921, -0.693], [-3.921, 3.921, -0.693], [-7.841, 7.841, -0.693], [0.0, 0.0, -0.693], [-7.841, 5.881, 0.693], [0.0, 5.881, 0.693], [-3.921, 5.881, 0.693], [-7.841, 9.802, 0.693], [0.0, 1.96, 0.693], [-1.96, 5.881, 2.079], [1.96, 1.96, 2.079], [-1.96, 1.96, 2.079], [-5.881, 5.881, 2.079], [-5.881, 9.802, 2.079], [-5.881, 3.921, 3.465], [1.96, 3.921, 3.465], [-1.96, 3.921, 3.465], [-5.881, 7.841, 3.465], [-9.802, 7.841, 3.465], [0.0, 3.921, 4.852], [-7.841, 7.841, 4.852], [0.0, 0.0, 4.852], [-3.921, 3.921, 4.852], [-3.921, 7.841, 4.852], [-0.031, 5.876, 6.236], [-7.794, 9.801, 6.263], [0.036, 1.956, 6.223], [-3.939, 5.887, 6.247], [-7.873, 5.88, 6.253], [-1.952, 1.878, 7.55], [2.002, 1.988, 7.624], [-5.918, 5.911, 7.626], [-1.995, 5.909, 7.658], [-5.862, 9.779, 7.742], [-1.967, 3.822, 8.864], [-9.751, 7.915, 9.032], [2.022, 3.92, 9.054], [-5.955, 4.012, 9.054], [-5.898, 7.759, 9.16], [-0.049, 3.817, 10.292], [-3.897, 3.894, 10.293], [-11.654, 7.918, 10.476], [-7.889, 7.897, 10.577], [-3.946, 7.838, 10.617], [-0.606, 5.822, 11.43], [-3.146, 5.735, 11.646], [-7.357, 9.904, 11.792], [-0.204, 2.04, 11.872], [-8.615, 5.913, 11.871], [1.922, 2.806, 13.253], [-0.024, 5.624, 13.69], [-3.104, 4.885, 13.909], [1.097, 4.505, 14.118], [-3.35, 3.21, 14.196], [-8.114, 5.923, 14.234], [-1.469, 5.041, 14.363], [-6.699, 6.464, 14.823], [1.811, 1.947, 14.864], [-9.177, 7.06, 14.83], [-4.727, 8.457, 14.897], [-7.328, 9.02, 14.938], [-7.884, 11.733, 15.024], [-0.866, 2.381, 14.948], [-3.95, 5.646, 15.017], [-10.406, 8.09, 15.945], [-5.092, 6.839, 16.065], [-6.781, 10.536, 17.08], [-6.192, 7.927, 17.09], [-8.755, 8.609, 17.065], [-5.579, 5.398, 17.125], [-3.651, 7.3, 17.13], [-0.34, 3.864, 17.087], [2.208, 3.357, 17.024], [0.436, 1.376, 17.162], [-2.133, 2.001, 17.109], [-1.02, 6.713, 17.13], [-2.896, 4.673, 17.119], [-8.135, 5.966, 17.225], [-7.29, 9.023, 18.192], [-1.999, 7.684, 18.049], [-0.763, 2.506, 18.092], [-7.726, 7.509, 19.34], [-2.483, 6.192, 19.281], [-1.149, 0.93, 19.37], [-5.758, 9.466, 19.347], [-4.44, 4.265, 19.279], [0.81, 2.938, 19.344], [-7.078, 4.906, 19.367], [-1.825, 3.558, 19.264], [-8.364, 10.107, 19.292], [-5.09, 6.843, 19.332], [0.156, 5.521, 19.126], [-10.327, 8.152, 19.279], [-8.133, 5.953, 20.451], [-2.921, 4.686, 20.378], [2.323, 3.342, 20.401], [-4.672, 8.367, 21.567], [-3.337, 3.137, 21.458], [-9.883, 9.619, 21.544], [-6.613, 6.415, 21.581], [-1.369, 5.089, 21.473], [-7.903, 11.537, 21.571], [-3.985, 5.764, 21.512], [1.253, 4.429, 21.567], [-9.205, 7.024, 21.622], [-2.035, 7.725, 21.416], [-0.735, 2.49, 21.331], [-7.251, 8.985, 21.449], [-5.052, 6.82, 22.675], [0.109, 5.596, 22.524], [-10.32, 8.103, 22.619]]}, "structure_relaxed_in_r2scan": {"lattice_angstrom": [[3.921, 3.921, 0.0], [-11.762, 7.841, 0.0], [0.961, -2.972, 39.736]], "species": ["Sr", "Sr", "Sr", "O", "O", "O", "O", "O", "O", "O", "O", "O", "V", "V", "V", "O", "O", "O", "Sr", "Sr", "O", "O", "O", "O", "Si", "O", "Si", "Si", "O", "Si", "O", "Ge", "Ge", "Ge", "Ge", "Ge", "Si", "Si", "Si", "Si", "Si", "Si", "Ge", "Ge", "Ge", "Ge", "Ge", "Si", "Si", "Si", "Si", "Si", "Ge", "Ge", "Ge", "Ge", "Ge", "Si", "Si", "Si", "Si", "Si", "Ge", "Ge", "Ge", "Ge", "Ge", "Si", "Si", "Si", "Si", "Si", "Ge", "Ge", "Ge", "Ge", "Ge", "Si", "Si", "Si", "Si", "Si", "Ge", "Ge", "Ge", "Ge", "Ge", "Si", "Si", "Si", "Si", "Si", "Ge", "Ge", "Ge", "Ge", "Ge", "Si", "Si", "Si", "Si", "Si", "Ge", "Ge", "Ge", "Ge", "Ge", "Si", "Si", "Si", "Si", "Si", "Ge", "Ge", "Si", "Ge", "Ge", "Ge", "Si", "Si", "O", "O", "Si", "O", "O", "O", "O", "O", "Sr", "O", "Sr", "O", "V", "V", "O", "O", "O", "O", "O", "O", "Sr", "O", "O", "O", "Sr", "Sr", "V", "V", "V", "O", "O", "O", "O", "O", "O", "O", "O", "O", "Sr", "Sr", "Sr", "V", "V", "V", "O", "O", "O", "O", "O", "O", "O", "O", "O", "Sr", "Sr", "Sr", "V", "V", "V"], "cartesian_positions_angstrom": [[-2.591, 2.411, -16.105], [-3.906, 7.706, -16.113], [-9.024, 8.841, -16.025], [-5.829, 5.694, -16.084], [-6.438, 8.242, -16.014], [-0.649, 4.318, -16.029], [-8.386, 6.361, -16.006], [-3.242, 5.104, -15.995], [-1.274, 7.003, -15.971], [-7.169, 10.898, -15.874], [1.926, 3.808, -15.82], [0.016, 1.704, -15.753], [-1.673, 5.434, -15.203], [-6.9, 6.787, -14.995], [3.462, 3.989, -14.948], [-7.183, 5.082, -13.915], [-8.97, 10.176, -13.806], [-5.045, 7.041, -13.845], [0.439, 3.214, -13.769], [-4.74, 4.574, -13.781], [-0.397, 5.794, -13.688], [-7.842, 7.862, -13.734], [-2.258, 4.216, -13.68], [-0.649, 0.919, -13.224], [-3.937, 7.853, -12.988], [-2.602, 6.755, -12.977], [-8.574, 8.93, -12.779], [-1.688, 5.398, -12.672], [-10.049, 8.306, -12.361], [0.163, 0.491, -11.834], [-4.232, 8.3, -11.49], [-0.576, 4.718, -10.758], [-7.862, 10.041, -10.694], [-7.872, 6.122, -10.739], [-3.987, 5.223, -10.496], [-0.073, 2.293, -10.228], [-3.784, 2.808, -9.926], [-5.854, 9.812, -9.226], [-5.994, 5.768, -9.172], [2.032, 2.062, -9.1], [-2.097, 5.736, -8.971], [-1.931, 2.074, -8.741], [-5.912, 7.804, -7.796], [-9.79, 7.839, -7.757], [-2.006, 7.854, -7.64], [2.017, 3.913, -7.584], [-1.893, 3.978, -7.377], [0.072, 0.016, -6.256], [-3.992, 7.82, -6.28], [-7.832, 7.833, -6.315], [0.094, 3.932, -6.158], [-3.964, 3.914, -6.209], [0.0, 1.96, -4.852], [-7.841, 5.881, -4.852], [-7.841, 9.802, -4.852], [0.0, 5.881, -4.852], [-3.921, 5.881, -4.852], [-5.881, 9.802, -3.465], [-1.96, 5.881, -3.465], [-5.881, 5.881, -3.465], [1.96, 1.96, -3.465], [-1.96, 1.96, -3.465], [-9.802, 7.841, -2.079], [-5.881, 3.921, -2.079], [-5.881, 7.841, -2.079], [1.96, 3.921, -2.079], [-1.96, 3.921, -2.079], [-3.921, 7.841, -0.693], [0.0, 3.921, -0.693], [-3.921, 3.921, -0.693], [-7.841, 7.841, -0.693], [0.0, 0.0, -0.693], [-7.841, 5.881, 0.693], [0.0, 5.881, 0.693], [-3.921, 5.881, 0.693], [-7.841, 9.802, 0.693], [0.0, 1.96, 0.693], [-1.96, 5.881, 2.079], [1.96, 1.96, 2.079], [-1.96, 1.96, 2.079], [-5.881, 5.881, 2.079], [-5.881, 9.802, 2.079], [-5.881, 3.921, 3.465], [1.96, 3.921, 3.465], [-1.96, 3.921, 3.465], [-5.881, 7.841, 3.465], [-9.802, 7.841, 3.465], [0.0, 3.921, 4.852], [-7.841, 7.841, 4.852], [0.0, 0.0, 4.852], [-3.921, 3.921, 4.852], [-3.921, 7.841, 4.852], [-0.04, 5.877, 6.232], [-7.798, 9.802, 6.26], [0.032, 1.96, 6.215], [-3.938, 5.889, 6.247], [-7.882, 5.88, 6.249], [-1.955, 1.894, 7.53], [1.994, 1.994, 7.613], [-5.926, 5.915, 7.612], [-1.996, 5.914, 7.659], [-5.867, 9.781, 7.733], [-1.982, 3.828, 8.858], [-9.765, 7.916, 9.009], [2.006, 3.942, 9.031], [-5.963, 4.021, 9.045], [-5.907, 7.761, 9.152], [-0.054, 3.853, 10.265], [-3.906, 3.914, 10.276], [-11.668, 7.926, 10.443], [-7.911, 7.905, 10.555], [-3.953, 7.851, 10.602], [-0.637, 5.848, 11.412], [-3.169, 5.744, 11.651], [-7.376, 9.929, 11.762], [-0.177, 2.059, 11.83], [-8.616, 5.925, 11.862], [1.891, 2.754, 13.237], [-0.012, 5.619, 13.652], [-3.078, 4.881, 13.902], [1.137, 4.5, 14.022], [-3.315, 3.197, 14.164], [-8.12, 5.928, 14.224], [-1.437, 5.02, 14.354], [-6.705, 6.473, 14.814], [1.815, 1.971, 14.852], [-9.187, 7.06, 14.821], [-4.722, 8.456, 14.887], [-7.334, 9.02, 14.944], [-7.885, 11.736, 15.037], [-0.859, 2.379, 14.95], [-3.928, 5.632, 15.022], [-10.406, 8.063, 15.971], [-5.086, 6.856, 16.058], [-6.776, 10.534, 17.088], [-6.169, 7.906, 17.082], [-8.74, 8.598, 17.062], [-5.568, 5.381, 17.126], [-3.629, 7.304, 17.124], [-0.342, 3.862, 17.088], [2.207, 3.346, 17.033], [0.454, 1.381, 17.17], [-2.107, 1.973, 17.104], [-1.008, 6.7, 17.141], [-2.887, 4.69, 17.125], [-8.114, 5.969, 17.218], [-7.283, 9.03, 18.216], [-2.002, 7.709, 18.026], [-0.763, 2.497, 18.095], [-7.724, 7.498, 19.349], [-2.481, 6.178, 19.286], [-1.149, 0.921, 19.377], [-5.754, 9.461, 19.347], [-4.436, 4.261, 19.278], [0.81, 2.936, 19.348], [-7.071, 4.896, 19.348], [-1.828, 3.548, 19.254], [-8.365, 10.096, 19.305], [-5.078, 6.832, 19.328], [0.145, 5.528, 19.118], [-10.314, 8.158, 19.283], [-8.128, 5.942, 20.447], [-2.917, 4.686, 20.389], [2.331, 3.34, 20.41], [-4.662, 8.368, 21.561], [-3.334, 3.135, 21.459], [-9.892, 9.615, 21.552], [-6.612, 6.407, 21.586], [-1.371, 5.08, 21.47], [-7.902, 11.53, 21.572], [-3.98, 5.757, 21.512], [1.256, 4.424, 21.584], [-9.202, 7.029, 21.633], [-2.025, 7.716, 21.392], [-0.739, 2.496, 21.336], [-7.241, 8.968, 21.456], [-5.035, 6.802, 22.673], [0.105, 5.586, 22.536], [-10.327, 8.093, 22.598]]}}, {"contact_face": "(110)", "contact_strains_percent": [2.4, -3.4], "area_angstrom2": 61.5, "formula": "Ge36O54Si41Sr15V15", "electron_barrier_eV": 0.59, "hole_barrier_eV": 0.44, "interface_energy_J_per_m2": -1.54, "k_mesh": [6, 2, 1], "largest_force_eV_per_angstrom": 0.087, "relaxation_settled": true, "thickest_mixed_layer_angstrom": 1.8, "contact_atoms": 84, "contact_atoms_over_3.6_angstrom_from_the_semiconductors": 52, "structure_from_the_learned_potential": {"lattice_angstrom": [[3.921, 3.921, 0.0], [-7.841, 7.841, 0.0], [1.928, -5.497, 41.789]], "species": ["O", "O", "O", "O", "O", "O", "Sr", "V", "V", "Sr", "Sr", "O", "V", "O", "O", "O", "O", "O", "O", "O", "Si", "O", "O", "Si", "Si", "Si", "Si", "Ge", "Ge", "Ge", "Ge", "Si", "Si", "Si", "Si", "Ge", "Ge", "Ge", "Ge", "Si", "Si", "Si", "Si", "Ge", "Ge", "Ge", "Ge", "Si", "Si", "Si", "Si", "Ge", "Ge", "Ge", "Ge", "Si", "Si", "Si", "Si", "Ge", "Ge", "Ge", "Ge", "Si", "Si", "Si", "Si", "Ge", "Ge", "Ge", "Ge", "Si", "Si", "Si", "Si", "Ge", "Ge", "Ge", "Ge", "Si", "Si", "Si", "Si", "Ge", "Ge", "Ge", "Ge", "Si", "Si", "Si", "Si", "O", "Ge", "O", "Ge", "Ge", "Ge", "Si", "Si", "Si", "Si", "O", "O", "O", "O", "O", "O", "O", "O", "Sr", "Sr", "V", "Sr", "O", "V", "V", "O", "O", "O", "O", "O", "O", "V", "V", "V", "Sr", "Sr", "Sr", "O", "O", "O", "O", "O", "O", "O", "O", "O", "V", "V", "V", "Sr", "Sr", "Sr", "O", "O", "O", "O", "O", "O", "O", "O", "O", "V", "V", "V", "Sr", "Sr", "Sr", "O", "O", "O"], "cartesian_positions_angstrom": [[-4.101, 4.189, -16.084], [2.317, 5.582, -16.055], [-2.321, 6.197, -16.04], [0.186, 3.685, -16.01], [-2.992, 10.839, -15.904], [-4.89, 8.82, -15.9], [-0.039, 5.906, -14.847], [-3.403, 5.272, -14.824], [-0.578, 2.557, -14.836], [2.621, 3.242, -14.686], [-2.641, 8.536, -14.634], [-4.644, 6.453, -14.639], [-5.889, 7.859, -14.563], [0.706, 1.44, -14.56], [-1.974, 2.564, -13.635], [-2.021, 5.258, -13.613], [-0.333, 7.972, -13.483], [0.044, 3.857, -13.232], [-7.085, 7.158, -13.09], [-4.693, 8.496, -13.063], [-1.75, 3.914, -12.624], [2.305, 3.817, -12.186], [-2.319, 7.943, -12.088], [-0.658, 7.921, -11.869], [-3.925, 11.547, -11.719], [-3.93, 8.038, -11.685], [0.716, 3.878, -11.691], [0.007, 5.922, -10.573], [-4.062, 5.92, -10.493], [0.144, 1.894, -10.463], [-3.932, 9.805, -10.14], [-1.99, 5.837, -9.17], [-1.931, 2.024, -9.156], [-5.849, 5.887, -8.923], [1.926, 1.954, -8.897], [-1.955, 3.932, -7.691], [-1.942, 7.772, -7.665], [1.938, 4.0, -7.655], [-5.875, 7.835, -7.532], [3.887, 3.927, -6.23], [-0.013, 3.94, -6.258], [-3.91, 3.905, -6.266], [-3.882, 7.834, -6.228], [0.0, 1.96, -4.852], [0.0, 5.881, -4.852], [-3.921, 5.881, -4.852], [-3.921, 9.802, -4.852], [-1.96, 9.802, -3.465], [1.96, 1.96, -3.465], [-1.96, 1.96, -3.465], [-1.96, 5.881, -3.465], [-5.881, 7.841, -2.079], [1.96, 3.921, -2.079], [-1.96, 3.921, -2.079], [-1.96, 7.841, -2.079], [-3.921, 3.921, -0.693], [-3.921, 7.841, -0.693], [3.921, 3.921, -0.693], [0.0, 3.921, -0.693], [-3.921, 5.881, 0.693], [-3.921, 9.802, 0.693], [0.0, 1.96, 0.693], [0.0, 5.881, 0.693], [-1.96, 1.96, 2.079], [-1.96, 5.881, 2.079], [-5.881, 5.881, 2.079], [1.96, 1.96, 2.079], [-1.96, 3.921, 3.465], [-1.96, 7.841, 3.465], [-5.881, 7.841, 3.465], [1.96, 3.921, 3.465], [3.921, 3.921, 4.852], [0.0, 3.921, 4.852], [0.0, 7.841, 4.852], [-3.921, 7.841, 4.852], [0.034, 1.958, 6.25], [0.009, 5.887, 6.247], [-3.939, 5.881, 6.239], [-3.946, 9.793, 6.24], [-1.997, 9.76, 7.621], [-1.974, 5.952, 7.621], [1.992, 5.853, 7.626], [-5.867, 9.773, 7.694], [-1.959, 3.956, 8.92], [-5.876, 7.746, 9.017], [2.034, 3.915, 9.071], [-2.019, 7.871, 9.11], [-0.016, 4.142, 10.287], [-3.868, 3.977, 10.34], [-7.756, 7.79, 10.508], [-4.024, 7.576, 10.536], [0.228, 1.139, 11.606], [0.051, 6.021, 11.692], [-4.488, 8.585, 11.725], [-3.76, 5.683, 11.941], [-0.076, 2.827, 12.187], [-3.92, 10.184, 12.318], [-1.743, 6.24, 13.224], [-1.8, 9.447, 13.324], [-2.164, 2.257, 13.341], [1.93, 3.109, 13.473], [-2.118, 7.829, 13.534], [2.317, 4.683, 13.865], [-1.287, 5.52, 14.627], [-2.756, 3.041, 14.65], [-5.41, 6.134, 14.818], [1.473, 2.452, 14.906], [-3.934, 10.22, 15.994], [-1.312, 7.689, 16.177], [-5.93, 8.213, 16.189], [-3.299, 5.553, 16.156], [-0.064, 6.264, 16.16], [-0.721, 3.06, 16.182], [1.17, 4.829, 16.253], [-2.565, 8.983, 16.321], [2.473, 3.577, 16.341], [-3.679, 7.907, 17.36], [-0.332, 0.743, 17.37], [-1.08, 5.322, 17.446], [-2.973, 3.308, 17.446], [-5.647, 5.983, 17.578], [1.68, 2.625, 17.604], [-4.622, 6.922, 18.924], [0.61, 1.7, 18.924], [-2.013, 4.312, 18.863], [-3.963, 10.192, 19.001], [1.231, 4.998, 18.939], [-1.335, 7.545, 18.934], [-5.935, 8.222, 18.911], [-0.684, 3.018, 18.83], [-3.328, 5.614, 18.843], [-5.568, 5.951, 20.28], [-0.425, 0.706, 20.213], [-2.984, 3.323, 20.243], [-3.596, 7.921, 20.213], [1.554, 2.664, 20.282], [-1.035, 5.295, 20.245], [-2.638, 8.88, 21.61], [2.535, 3.66, 21.609], [-0.049, 6.269, 21.635], [-5.935, 8.232, 21.603], [-0.729, 3.026, 21.63], [-3.292, 5.592, 21.627], [-3.967, 10.195, 21.619], [1.236, 4.964, 21.627], [-1.335, 7.577, 21.63], [-3.625, 7.872, 22.971], [1.564, 2.688, 22.983], [-1.041, 5.303, 23.049], [-5.592, 5.922, 23.0], [-0.403, 0.747, 22.98], [-2.972, 3.315, 23.052], [-4.612, 6.931, 24.284], [0.594, 1.694, 24.296], [-2.006, 4.314, 24.449], [-3.97, 10.203, 24.18], [1.228, 5.0, 24.322], [-1.314, 7.541, 24.303], [-5.931, 8.227, 24.307], [-0.659, 3.037, 24.46], [-3.359, 5.591, 24.445]]}, "structure_relaxed_in_r2scan": {"lattice_angstrom": [[3.921, 3.921, 0.0], [-7.841, 7.841, 0.0], [1.923, -5.499, 41.791]], "species": ["O", "O", "O", "O", "O", "O", "Sr", "V", "V", "Sr", "Sr", "O", "V", "O", "O", "O", "O", "O", "O", "O", "Si", "O", "O", "Si", "Si", "Si", "Si", "Ge", "Ge", "Ge", "Ge", "Si", "Si", "Si", "Si", "Ge", "Ge", "Ge", "Ge", "Si", "Si", "Si", "Si", "Ge", "Ge", "Ge", "Ge", "Si", "Si", "Si", "Si", "Ge", "Ge", "Ge", "Ge", "Si", "Si", "Si", "Si", "Ge", "Ge", "Ge", "Ge", "Si", "Si", "Si", "Si", "Ge", "Ge", "Ge", "Ge", "Si", "Si", "Si", "Si", "Ge", "Ge", "Ge", "Ge", "Si", "Si", "Si", "Si", "Ge", "Ge", "Ge", "Ge", "Si", "Si", "Si", "Si", "O", "Ge", "O", "Ge", "Ge", "Ge", "Si", "Si", "Si", "Si", "O", "O", "O", "O", "O", "O", "O", "O", "Sr", "Sr", "V", "Sr", "O", "V", "V", "O", "O", "O", "O", "O", "O", "V", "V", "V", "Sr", "Sr", "Sr", "O", "O", "O", "O", "O", "O", "O", "O", "O", "V", "V", "V", "Sr", "Sr", "Sr", "O", "O", "O", "O", "O", "O", "O", "O", "O", "V", "V", "V", "Sr", "Sr", "Sr", "O", "O", "O"], "cartesian_positions_angstrom": [[-4.06, 4.181, -16.062], [2.314, 5.557, -16.043], [-2.319, 6.219, -16.029], [0.152, 3.688, -16.0], [-2.996, 10.832, -15.892], [-4.877, 8.821, -15.883], [-0.034, 5.908, -14.853], [-3.397, 5.279, -14.815], [-0.58, 2.546, -14.834], [2.617, 3.241, -14.678], [-2.627, 8.535, -14.623], [-4.654, 6.436, -14.643], [-5.887, 7.862, -14.555], [0.717, 1.444, -14.568], [-1.977, 2.587, -13.632], [-2.012, 5.267, -13.611], [-0.304, 7.959, -13.44], [0.034, 3.876, -13.219], [-7.105, 7.185, -13.065], [-4.675, 8.471, -13.047], [-1.751, 3.927, -12.628], [2.291, 3.833, -12.17], [-2.314, 7.936, -12.079], [-0.665, 7.906, -11.843], [-3.946, 11.563, -11.697], [-3.916, 8.028, -11.668], [0.705, 3.885, -11.686], [0.006, 5.921, -10.561], [-4.067, 5.908, -10.499], [0.153, 1.906, -10.462], [-3.934, 9.806, -10.14], [-1.998, 5.837, -9.153], [-1.922, 2.026, -9.137], [-5.852, 5.883, -8.909], [1.933, 1.95, -8.876], [-1.955, 3.934, -7.678], [-1.945, 7.772, -7.66], [1.935, 3.998, -7.652], [-5.875, 7.83, -7.529], [3.889, 3.925, -6.229], [-0.011, 3.944, -6.254], [-3.912, 3.901, -6.262], [-3.885, 7.835, -6.224], [0.0, 1.96, -4.852], [0.0, 5.881, -4.852], [-3.921, 5.881, -4.852], [-3.921, 9.802, -4.852], [-1.96, 9.802, -3.465], [1.96, 1.96, -3.465], [-1.96, 1.96, -3.465], [-1.96, 5.881, -3.465], [-5.881, 7.841, -2.079], [1.96, 3.921, -2.079], [-1.96, 3.921, -2.079], [-1.96, 7.841, -2.079], [-3.921, 3.921, -0.693], [-3.921, 7.841, -0.693], [3.921, 3.921, -0.693], [0.0, 3.921, -0.693], [-3.921, 5.881, 0.693], [-3.921, 9.802, 0.693], [0.0, 1.96, 0.693], [0.0, 5.881, 0.693], [-1.96, 1.96, 2.079], [-1.96, 5.881, 2.079], [-5.881, 5.881, 2.079], [1.96, 1.96, 2.079], [-1.96, 3.921, 3.465], [-1.96, 7.841, 3.465], [-5.881, 7.841, 3.465], [1.96, 3.921, 3.465], [3.921, 3.921, 4.852], [0.0, 3.921, 4.852], [0.0, 7.841, 4.852], [-3.921, 7.841, 4.852], [0.03, 1.959, 6.25], [0.002, 5.889, 6.244], [-3.938, 5.884, 6.237], [-3.94, 9.795, 6.233], [-1.995, 9.767, 7.61], [-1.977, 5.953, 7.618], [1.986, 5.864, 7.616], [-5.858, 9.788, 7.678], [-1.967, 3.963, 8.909], [-5.876, 7.762, 8.999], [2.038, 3.932, 9.069], [-2.02, 7.879, 9.11], [-0.027, 4.102, 10.266], [-3.862, 3.966, 10.332], [-7.75, 7.793, 10.498], [-4.02, 7.581, 10.513], [0.25, 1.106, 11.632], [0.052, 5.994, 11.67], [-4.485, 8.579, 11.708], [-3.76, 5.687, 11.922], [-0.084, 2.799, 12.175], [-3.919, 10.173, 12.306], [-1.738, 6.24, 13.192], [-1.793, 9.442, 13.303], [-2.172, 2.238, 13.321], [1.92, 3.094, 13.455], [-2.12, 7.828, 13.508], [2.307, 4.667, 13.846], [-1.32, 5.529, 14.604], [-2.742, 3.038, 14.62], [-5.415, 6.132, 14.792], [1.483, 2.438, 14.889], [-3.935, 10.217, 16.009], [-1.305, 7.686, 16.176], [-5.927, 8.212, 16.183], [-3.3, 5.552, 16.151], [-0.068, 6.259, 16.149], [-0.723, 3.051, 16.171], [1.158, 4.83, 16.248], [-2.557, 8.985, 16.313], [2.464, 3.572, 16.331], [-3.668, 7.913, 17.364], [-0.341, 0.739, 17.369], [-1.087, 5.32, 17.433], [-2.968, 3.308, 17.432], [-5.629, 5.994, 17.553], [1.667, 2.617, 17.582], [-4.612, 6.926, 18.922], [0.603, 1.696, 18.922], [-2.012, 4.31, 18.858], [-3.961, 10.193, 18.982], [1.234, 4.998, 18.932], [-1.332, 7.545, 18.927], [-5.934, 8.22, 18.909], [-0.68, 3.017, 18.835], [-3.331, 5.612, 18.848], [-5.569, 5.955, 20.274], [-0.422, 0.705, 20.207], [-2.982, 3.324, 20.239], [-3.598, 7.923, 20.205], [1.557, 2.66, 20.274], [-1.035, 5.295, 20.238], [-2.636, 8.886, 21.613], [2.538, 3.655, 21.613], [-0.047, 6.269, 21.644], [-5.929, 8.232, 21.589], [-0.73, 3.031, 21.62], [-3.287, 5.589, 21.618], [-3.966, 10.194, 21.617], [1.235, 4.962, 21.628], [-1.334, 7.576, 21.629], [-3.619, 7.874, 22.977], [1.567, 2.683, 22.984], [-1.043, 5.305, 23.062], [-5.591, 5.928, 22.997], [-0.405, 0.748, 22.985], [-2.969, 3.314, 23.065], [-4.603, 6.933, 24.268], [0.581, 1.687, 24.274], [-2.004, 4.313, 24.447], [-3.968, 10.2, 24.183], [1.23, 4.999, 24.335], [-1.315, 7.539, 24.315], [-5.93, 8.227, 24.305], [-0.644, 3.037, 24.46], [-3.371, 5.589, 24.446]]}}, {"contact_face": "(100)", "contact_strains_percent": [2.4, 2.4], "area_angstrom2": 76.9, "formula": "Ge45O51Si45Sr15V11", "electron_barrier_eV": 0.69, "hole_barrier_eV": 0.34, "interface_energy_J_per_m2": -1.03, "rough_electron_barriers_at_the_semiconductors_upper_and_lower_faces_from_the_field_in_its_middle_eV": [0.53, 0.85], "k_mesh": [4, 4, 1], "largest_force_eV_per_angstrom": 0.082, "relaxation_settled": true, "thickest_mixed_layer_angstrom": 3.2, "contact_atoms": 77, "contact_atoms_over_3.6_angstrom_from_the_semiconductors": 46, "structure_from_the_learned_potential": {"lattice_angstrom": [[3.921, 7.841, 0.0], [-7.841, 3.921, 0.0], [-3.792, -0.276, 38.006]], "species": ["O", "Sr", "O", "O", "O", "Sr", "Sr", "O", "Sr", "Sr", "Si", "O", "O", "O", "O", "O", "O", "O", "V", "Si", "Si", "O", "Si", "Si", "O", "Ge", "Ge", "Ge", "Ge", "Ge", "Si", "Si", "Si", "Si", "Si", "Ge", "Ge", "Ge", "Ge", "Ge", "Si", "Si", "Si", "Si", "Si", "Ge", "Ge", "Ge", "Ge", "Ge", "Si", "Si", "Si", "Si", "Si", "Ge", "Ge", "Ge", "Ge", "Ge", "Si", "Si", "Si", "Si", "Si", "Ge", "Ge", "Ge", "Ge", "Ge", "Si", "Si", "Si", "Si", "Si", "Ge", "Ge", "Ge", "Ge", "Ge", "Si", "Si", "Si", "Si", "Si", "Ge", "Ge", "Ge", "Ge", "Ge", "Si", "Si", "Si", "Si", "Si", "Ge", "Ge", "Ge", "Ge", "Ge", "O", "Si", "Si", "Si", "Si", "Si", "Ge", "Ge", "Ge", "O", "O", "Ge", "O", "Ge", "O", "O", "O", "O", "Sr", "Sr", "O", "Sr", "Sr", "Sr", "O", "O", "O", "V", "V", "V", "V", "V", "O", "O", "O", "O", "O", "O", "O", "O", "O", "O", "O", "O", "O", "O", "O", "Sr", "Sr", "Sr", "Sr", "Sr", "V", "V", "V", "V", "V", "O", "O", "O", "O", "O", "O", "O", "O", "O", "O"], "cartesian_positions_angstrom": [[0.874, 6.732, -15.495], [-4.306, 10.435, -15.556], [-1.67, 10.006, -15.505], [-2.446, 4.5, -15.472], [-0.042, 1.354, -15.48], [-5.24, 4.764, -15.519], [0.137, 4.003, -15.466], [-4.828, 7.716, -15.366], [-1.907, 7.252, -15.287], [-2.805, 1.569, -15.141], [-4.973, 7.64, -13.774], [1.388, 3.185, -13.406], [-3.72, 6.65, -13.361], [-0.476, 8.017, -13.385], [-4.756, 9.176, -13.303], [-3.84, 11.543, -13.201], [-1.494, 2.582, -13.142], [-5.417, 4.789, -12.81], [0.549, 1.537, -12.765], [-3.954, 5.32, -12.312], [3.222, 6.538, -12.25], [1.76, 7.221, -12.114], [-2.194, 3.616, -12.076], [0.21, 7.772, -11.974], [-0.987, 4.435, -11.343], [-3.659, 1.988, -10.637], [-0.319, 5.924, -10.442], [0.13, 1.722, -10.431], [-3.938, 9.261, -10.265], [-3.955, 6.559, -10.236], [-1.824, 9.834, -9.19], [1.823, 5.75, -9.07], [-1.866, 1.887, -9.084], [-5.873, 5.948, -8.987], [-2.073, 6.001, -8.884], [-5.845, 3.914, -7.702], [1.965, 7.769, -7.688], [-1.98, 3.892, -7.673], [-1.894, 7.971, -7.592], [1.882, 3.919, -7.545], [0.044, 7.85, -6.228], [-3.92, 3.904, -6.259], [-3.915, 7.872, -6.251], [0.017, -0.022, -6.29], [-0.066, 3.923, -6.212], [-3.921, 1.96, -4.852], [-3.921, 5.881, -4.852], [-3.921, 9.802, -4.852], [0.0, 1.96, -4.852], [0.0, 5.881, -4.852], [1.96, 5.881, -3.465], [-1.96, 1.96, -3.465], [-1.96, 5.881, -3.465], [-1.96, 9.802, -3.465], [-5.881, 5.881, -3.465], [1.96, 7.841, -2.079], [-1.96, 3.921, -2.079], [-1.96, 7.841, -2.079], [-5.881, 3.921, -2.079], [1.96, 3.921, -2.079], [-3.921, 7.841, -0.693], [0.0, 0.0, -0.693], [0.0, 3.921, -0.693], [0.0, 7.841, -0.693], [-3.921, 3.921, -0.693], [-3.921, 9.802, 0.693], [0.0, 1.96, 0.693], [0.0, 5.881, 0.693], [-3.921, 1.96, 0.693], [-3.921, 5.881, 0.693], [-1.96, 5.881, 2.079], [-1.96, 9.802, 2.079], [-5.881, 5.881, 2.079], [1.96, 5.881, 2.079], [-1.96, 1.96, 2.079], [-1.96, 7.841, 3.465], [-5.881, 3.921, 3.465], [1.96, 3.921, 3.465], [1.96, 7.841, 3.465], [-1.96, 3.921, 3.465], [0.0, 3.921, 4.852], [0.0, 7.841, 4.852], [-3.921, 3.921, 4.852], [-3.921, 7.841, 4.852], [0.0, 0.0, 4.852], [0.023, 5.905, 6.257], [-3.87, 1.929, 6.287], [-3.968, 5.893, 6.218], [-3.958, 9.792, 6.185], [-0.006, 1.958, 6.278], [-2.017, 9.709, 7.524], [-2.004, 5.843, 7.557], [-5.885, 5.938, 7.678], [2.005, 5.944, 7.669], [-1.905, 1.909, 7.777], [-5.783, 3.82, 8.815], [-2.322, 7.764, 8.938], [1.903, 4.032, 9.123], [-1.872, 3.987, 9.044], [2.281, 7.785, 9.22], [-0.843, 7.904, 9.972], [-3.896, 3.781, 10.251], [-7.349, 4.201, 10.52], [-0.037, 4.588, 10.518], [-4.07, 7.831, 10.624], [0.412, 7.119, 10.634], [-5.055, 5.604, 11.404], [-3.264, 10.02, 11.815], [0.096, 9.746, 11.836], [0.595, 7.966, 12.04], [-1.532, 9.783, 12.608], [-0.988, 3.562, 12.694], [-2.518, 2.5, 12.978], [-2.79, 6.528, 13.118], [-4.453, 5.599, 13.16], [-4.082, 10.336, 13.306], [-1.694, 5.028, 13.51], [-0.1, 2.908, 14.061], [2.904, 8.385, 14.556], [-3.562, 3.868, 14.99], [-2.994, 6.844, 14.949], [-2.583, 9.38, 15.01], [-5.72, 6.921, 15.031], [-0.289, 6.196, 15.218], [0.001, 8.774, 15.123], [-6.211, 4.207, 15.125], [2.195, 5.657, 15.216], [-6.218, 4.226, 16.844], [-0.708, 3.365, 17.04], [-3.047, 6.618, 16.975], [2.498, 5.818, 16.882], [0.153, 8.94, 16.827], [-4.616, 5.437, 16.86], [0.715, 4.494, 16.916], [-1.494, 7.68, 17.024], [-3.856, 10.846, 16.919], [-2.254, 2.256, 16.763], [0.41, 1.866, 16.888], [-1.91, 4.935, 16.776], [-4.203, 8.13, 16.965], [1.275, 7.355, 17.016], [-4.997, 2.653, 16.921], [-6.206, 4.254, 18.81], [-0.789, 3.353, 18.799], [-3.076, 6.5, 18.79], [2.378, 5.688, 18.826], [0.117, 8.993, 18.819], [-5.773, 6.922, 18.842], [-0.275, 6.213, 18.828], [-2.622, 9.318, 18.836], [-1.125, 0.614, 18.809], [-3.543, 3.83, 18.795], [-6.288, 4.194, 20.775], [-0.75, 3.408, 20.651], [-3.059, 6.498, 20.79], [2.454, 5.691, 20.746], [0.037, 8.93, 20.717], [-4.636, 5.39, 20.731], [0.843, 4.531, 20.705], [-1.484, 7.74, 20.657], [-3.866, 10.845, 20.666], [-2.292, 2.274, 20.745], [0.391, 1.834, 20.726], [-1.878, 4.964, 20.626], [-4.226, 8.084, 20.753], [1.231, 7.348, 20.652], [-5.059, 2.639, 20.696]]}, "structure_relaxed_in_r2scan": {"lattice_angstrom": [[3.921, 7.841, 0.0], [-7.841, 3.921, 0.0], [-3.83, -0.26, 38.004]], "species": ["O", "Sr", "O", "O", "O", "Sr", "Sr", "O", "Sr", "Sr", "Si", "O", "O", "O", "O", "O", "O", "O", "V", "Si", "Si", "O", "Si", "Si", "O", "Ge", "Ge", "Ge", "Ge", "Ge", "Si", "Si", "Si", "Si", "Si", "Ge", "Ge", "Ge", "Ge", "Ge", "Si", "Si", "Si", "Si", "Si", "Ge", "Ge", "Ge", "Ge", "Ge", "Si", "Si", "Si", "Si", "Si", "Ge", "Ge", "Ge", "Ge", "Ge", "Si", "Si", "Si", "Si", "Si", "Ge", "Ge", "Ge", "Ge", "Ge", "Si", "Si", "Si", "Si", "Si", "Ge", "Ge", "Ge", "Ge", "Ge", "Si", "Si", "Si", "Si", "Si", "Ge", "Ge", "Ge", "Ge", "Ge", "Si", "Si", "Si", "Si", "Si", "Ge", "Ge", "Ge", "Ge", "Ge", "O", "Si", "Si", "Si", "Si", "Si", "Ge", "Ge", "Ge", "O", "O", "Ge", "O", "Ge", "O", "O", "O", "O", "Sr", "Sr", "O", "Sr", "Sr", "Sr", "O", "O", "O", "V", "V", "V", "V", "V", "O", "O", "O", "O", "O", "O", "O", "O", "O", "O", "O", "O", "O", "O", "O", "Sr", "Sr", "Sr", "Sr", "Sr", "V", "V", "V", "V", "V", "O", "O", "O", "O", "O", "O", "O", "O", "O", "O"], "cartesian_positions_angstrom": [[0.852, 6.749, -15.48], [-4.283, 10.461, -15.518], [-1.595, 10.064, -15.483], [-2.36, 4.496, -15.442], [-0.015, 1.358, -15.414], [-5.195, 4.763, -15.485], [0.17, 4.029, -15.444], [-4.813, 7.767, -15.358], [-1.835, 7.221, -15.253], [-2.773, 1.559, -15.129], [-4.953, 7.65, -13.769], [1.418, 3.196, -13.377], [-3.715, 6.624, -13.388], [-0.471, 8.013, -13.345], [-4.726, 9.173, -13.277], [-3.875, 11.549, -13.164], [-1.427, 2.535, -13.067], [-5.448, 4.824, -12.75], [0.512, 1.568, -12.776], [-3.955, 5.329, -12.304], [3.214, 6.529, -12.222], [1.744, 7.179, -12.081], [-2.197, 3.585, -12.038], [0.201, 7.74, -11.928], [-0.997, 4.401, -11.29], [-3.673, 1.961, -10.619], [-0.347, 5.907, -10.403], [0.123, 1.671, -10.427], [-3.939, 9.283, -10.236], [-3.949, 6.578, -10.229], [-1.82, 9.827, -9.162], [1.816, 5.748, -9.047], [-1.877, 1.869, -9.064], [-5.877, 5.961, -8.981], [-2.089, 5.996, -8.846], [-5.851, 3.915, -7.701], [1.969, 7.764, -7.671], [-1.986, 3.88, -7.665], [-1.898, 7.971, -7.569], [1.873, 3.922, -7.531], [0.047, 7.847, -6.218], [-3.926, 3.901, -6.253], [-3.923, 7.871, -6.241], [0.017, -0.023, -6.28], [-0.072, 3.924, -6.205], [-3.921, 1.96, -4.852], [-3.921, 5.881, -4.852], [-3.921, 9.802, -4.852], [0.0, 1.96, -4.852], [0.0, 5.881, -4.852], [1.96, 5.881, -3.465], [-1.96, 1.96, -3.465], [-1.96, 5.881, -3.465], [-1.96, 9.802, -3.465], [-5.881, 5.881, -3.465], [1.96, 7.841, -2.079], [-1.96, 3.921, -2.079], [-1.96, 7.841, -2.079], [-5.881, 3.921, -2.079], [1.96, 3.921, -2.079], [-3.921, 7.841, -0.693], [0.0, 0.0, -0.693], [0.0, 3.921, -0.693], [0.0, 7.841, -0.693], [-3.921, 3.921, -0.693], [-3.921, 9.802, 0.693], [0.0, 1.96, 0.693], [0.0, 5.881, 0.693], [-3.921, 1.96, 0.693], [-3.921, 5.881, 0.693], [-1.96, 5.881, 2.079], [-1.96, 9.802, 2.079], [-5.881, 5.881, 2.079], [1.96, 5.881, 2.079], [-1.96, 1.96, 2.079], [-1.96, 7.841, 3.465], [-5.881, 3.921, 3.465], [1.96, 3.921, 3.465], [1.96, 7.841, 3.465], [-1.96, 3.921, 3.465], [0.0, 3.921, 4.852], [0.0, 7.841, 4.852], [-3.921, 3.921, 4.852], [-3.921, 7.841, 4.852], [0.0, 0.0, 4.852], [0.018, 5.901, 6.25], [-3.87, 1.934, 6.282], [-3.971, 5.896, 6.214], [-3.967, 9.788, 6.172], [-0.008, 1.955, 6.276], [-2.02, 9.722, 7.497], [-2.005, 5.845, 7.547], [-5.884, 5.931, 7.671], [1.999, 5.896, 7.641], [-1.909, 1.904, 7.775], [-5.806, 3.819, 8.802], [-2.304, 7.782, 8.899], [1.905, 4.014, 9.145], [-1.879, 3.992, 9.039], [2.258, 7.742, 9.181], [-0.854, 7.953, 9.966], [-3.912, 3.762, 10.215], [-7.402, 4.145, 10.488], [-0.058, 4.611, 10.513], [-4.024, 7.803, 10.584], [0.391, 7.144, 10.607], [-5.023, 5.577, 11.439], [-3.253, 9.972, 11.799], [0.097, 9.76, 11.814], [0.605, 7.991, 12.013], [-1.52, 9.798, 12.582], [-0.974, 3.611, 12.693], [-2.498, 2.551, 12.908], [-2.774, 6.52, 13.165], [-4.412, 5.58, 13.182], [-4.066, 10.252, 13.297], [-1.663, 5.03, 13.583], [-0.035, 2.866, 13.958], [2.965, 8.341, 14.519], [-3.592, 3.812, 14.984], [-3.017, 6.874, 14.977], [-2.54, 9.391, 15.038], [-5.711, 6.944, 15.057], [-0.239, 6.295, 15.23], [-0.003, 8.853, 15.116], [-6.223, 4.194, 15.128], [2.192, 5.798, 15.226], [-6.216, 4.256, 16.865], [-0.692, 3.397, 17.058], [-2.978, 6.569, 16.97], [2.55, 5.791, 16.899], [0.188, 8.977, 16.867], [-4.607, 5.444, 16.85], [0.748, 4.535, 16.896], [-1.499, 7.699, 17.024], [-3.852, 10.868, 16.939], [-2.243, 2.304, 16.78], [0.44, 1.896, 16.907], [-1.897, 5.001, 16.847], [-4.238, 8.194, 16.969], [1.251, 7.441, 17.031], [-4.988, 2.678, 16.943], [-6.199, 4.277, 18.815], [-0.777, 3.382, 18.818], [-3.101, 6.542, 18.789], [2.372, 5.78, 18.827], [0.11, 9.028, 18.826], [-5.753, 6.937, 18.841], [-0.247, 6.262, 18.842], [-2.605, 9.334, 18.86], [-1.122, 0.622, 18.808], [-3.557, 3.845, 18.808], [-6.311, 4.238, 20.794], [-0.756, 3.432, 20.649], [-3.019, 6.503, 20.772], [2.429, 5.675, 20.769], [0.071, 8.99, 20.749], [-4.632, 5.415, 20.718], [0.864, 4.588, 20.722], [-1.51, 7.742, 20.679], [-3.839, 10.902, 20.679], [-2.299, 2.296, 20.76], [0.406, 1.859, 20.766], [-1.884, 5.002, 20.632], [-4.258, 8.144, 20.756], [1.22, 7.402, 20.68], [-5.036, 2.646, 20.716]]}}], "notes_on_the_results": {"notes": ["in 2 of its 3 cells the two crystals have mixed, so the interface isn't abrupt: the barrier there is that of the mixed layer found, and not of the contact's own crystal and face, and the interface energy includes the heat of that reaction, as far as this thin cell and short search let it go", "the search could add or remove atoms at the chemical potentials given, as if from a reservoir, and the interface energy includes what that gained; had the two crystals been their only source, with pure elements left over, the same cells would give 2.62 J/m², or less if those elements reacted in turn"]}, "run_times": ["structure search with the learned potential PET-MAD, 4 runs (140 to 179 atoms): 679 to 1,315 s each on 16 vCPUs (AMD EPYC).", "r²SCAN relaxation in our DFT code, 3 runs (161 to 179 atoms): 125 to 395 s each on 16 vCPUs (AMD EPYC, Intel Xeon).", "r²SCAN single point in our DFT code (179 atoms): 1,021 s on 16 vCPUs (AMD EPYC).", "r²SCAN single point in our DFT code, 2 runs (161 to 167 atoms): 192 to 424 s each on 16 vCPUs (AMD EPYC, Intel Xeon)."]}